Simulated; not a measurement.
{"formula": "Li8N2Se", "space_group": "I4_1md", "property": "Seebeck coefficient against doping and temperature", "of": {"carriers": "electrons"}, "method": {"name": "Boltzmann equation at a constant relaxation time, on HSE06's bands with spin–orbit coupling, as our own script fitted them to its levels and r²SCAN's", "program": "The DFT code and BoltzTraP2 26.3.1", "known_error": "In our only tests with gaps over 1 eV in r²SCAN, on three oxides and TiCoSb, whose gaps reach 2.2 eV, it fell short of all 14 measured coefficients, typically by a third."}, "notes": ["BoltzTraP2 interpolated the bands from 82 k-points that symmetry leaves distinct, and misses further points near the edges by about 1 meV.", "Each mass is that of one parabolic band with as many electrons and the same conductivity or Seebeck coefficient.", "The values without an axis are for grains of all orientations side by side.", "While one sign of carrier conducts, the coefficient depends on how the relaxation time changes with energy, and not on its length. The second set of values has scattering in proportion to the density of states, which in doped crystals missed measurements by more, nearly always falling short, and sometimes had the wrong sign.", "Doping only moves the Fermi level in the static crystal's bands, which is crude at 10²¹ per cm³. Phonon drag and polarons are left out, and whether the crystal can be so doped or so heated isn't calculated.", "The remaining notes are on the crystal's structure and ground state.", "The gap in r²SCAN is typically 20 to 30% too narrow, by our tests."], "caution": "Some of these results are doubtful; see the notes after them.", "values": {"net_doping_per_cm3": [1e+18, 1e+19, 1e+20, 1e+21], "seebeck_coefficient_microvolt_per_K": {"300 K": [-355, -170, -49, null], "600 K": [-448, -254, -99, null], "900 K": [-513, -318, -155, null]}, "seebeck_coefficient_with_scattering_by_density_of_states_microvolt_per_K": {"300 K": [-303, -127, -23, null], "600 K": [-392, -201, -50, null], "900 K": [-444, -249, -78, null]}, "seebeck_coefficient_by_axis_microvolt_per_K": {"a": {"300 K": [-355, -170, -49, null], "600 K": [-448, -254, -100, null], "900 K": [-516, -322, -161, null]}, "c": {"300 K": [-355, -170, -50, null], "600 K": [-447, -254, -97, null], "900 K": [-507, -312, -142, null]}}, "conductivity_over_relaxation_time_1e18_per_ohm_m_s": {"300 K": [0.079, 0.78, 6.7, null], "600 K": [0.074, 0.73, 6.4, null], "900 K": [0.067, 0.66, 5.9, null]}, "conductivity_over_relaxation_time_by_axis_1e18_per_ohm_m_s": {"a": {"300 K": [0.079, 0.77, 6.6, null], "600 K": [0.073, 0.72, 6.4, null], "900 K": [0.067, 0.66, 6.0, null]}, "c": {"300 K": [0.08, 0.78, 6.8, null], "600 K": [0.075, 0.73, 6.5, null], "900 K": [0.067, 0.66, 5.8, null]}}, "fermi_level_above_the_conduction_band_bottom_eV": {"300 K": [-0.04, 0.04, 0.21, null], "600 K": [-0.14, -0.01, 0.19, null], "900 K": [-0.26, -0.08, 0.16, null]}, "conductivity_mass_in_electron_masses": {"300 K": [0.36, 0.36, 0.42, null], "600 K": [0.38, 0.39, 0.44, null], "900 K": [0.42, 0.42, 0.48, null]}, "seebeck_mass_in_electron_masses": {"300 K": [0.34, 0.34, 0.36, null], "600 K": [0.35, 0.35, 0.38, null], "900 K": [0.39, 0.39, 0.46, null]}, "highest_power_factor_over_relaxation_time_1e10_W_per_m_K2_s": {"300 K": 8.5, "600 K": 24, "900 K": 34}, "doping_at_that_power_factor_per_cm3": {"300 K": 6e+20, "600 K": 8e+20, "900 K": 9e+20}, "seebeck_coefficient_at_that_power_factor_microvolt_per_K": {"300 K": -56, "600 K": -86, "900 K": -98}, "with_a_coefficient_of_at_least_100_microvolt_per_K": {"highest_power_factor_over_relaxation_time_1e10_W_per_m_K2_s": {"300 K": 2.3, "600 K": 6.4, "900 K": 34}, "doping_at_that_power_factor_per_cm3": {"300 K": 2e+19, "600 K": 5e+19, "900 K": 9e+20}, "seebeck_coefficient_at_that_power_factor_microvolt_per_K": {"300 K": -133, "600 K": -132, "900 K": -101}}, "gap_of_these_bands_eV": 2.99}, "structure": {"cell": {"a": 7.02, "c": 9.897}, "sites": [["Li", "4a", 0, 0, 0], ["Li", "4a", 0, 0, 0.4229], ["Li", "8b", 0, 0.1533, 0.1935], ["Li", "16c", 0.1881, 0.2353, 0.5584], ["N", "8b", 0, 0.2685, 0.3841], ["Se", "4a", 0, 0, 0.7349]], "relaxed_in": "r²SCAN", "starting_structure": "a calculated one from the Materials Project"}, "ground_state": {"method": "r²SCAN", "program": "dft", "energy_above_hull_meV_per_atom": 0, "magnetic_order": "none"}, "notes_on_the_results": {"notes": ["The bands are r²SCAN's, corrected by a fit to HSE06's own levels at 42 k-points. Near the edges the fit misses a point that is left out of it by about 3 meV, on average.", "The bands have a gap of 2.99 eV, against a gap of 2.54 eV in r²SCAN with spin–orbit coupling.", "Within 0.3 eV of their bottom, the conduction bands have minima at Γ (one valley).", "A null Seebeck coefficient at one doping is where the Fermi level would lie over 0.5 eV beyond the gap, which wasn't calculated.", "The highest power factor is sought among the dopings of 10¹⁷ to 10²¹ per cm³ that give the coefficient the carriers' own sign, and leave the Fermi level within 0.5 eV of the gap. At 300 and 600 K it is still rising at one of those limits. At 300, 600 and 900 K its coefficient is under 100 μV/K in size, so the carriers' own conduction of heat would leave a poor thermoelectric."]}, "run_times": {"this_property": ["r²SCAN+SOC single point with band energies, 4 runs (22 atoms, 75 k-points): from 10 s (bands at 5 k-points) to 50 s (bands at 108 k-points) on 16 vCPUs (AMD EPYC), summing to 96 s.", "Gaussian-process model of a hybrid's correction to the bands, 3 runs: 1 to 2 s each on 4 vCPUs (AMD EPYC), summing to 5 s.", "HSE06+SOC single point with band energies, 2 runs (22 atoms, 16 k-points, light settings): 2.3 min (bands at 21 k-points) and 2.4 min (bands at 16 k-points) on 16 vCPUs (AMD EPYC).", "BoltzTraP2, band interpolation and Boltzmann transport (22 atoms, 22 bands, 82 irreducible k-points): 9 s on 4 vCPUs (AMD EPYC).", "BoltzTraP2, band interpolation and search for valleys (22 atoms, 22 bands, 82 irreducible k-points): 2 s on 4 vCPUs (AMD EPYC).", "Together these used 1.7 vCPU-hours."]}}